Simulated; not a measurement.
{"step": "SiCH3* → CH3* + Si*", "covered_by": "CH3*, 6 in the cell, or 5.2 a nm²", "face": "NiSi₂(111)", "about": "Part of a network of reactions for the thermal atomic layer deposition of NiSi2 on itself. The slab was cut from the crystal at rev-vdW-DF2's lattice (a = 5.437 Å), and is 10.9 Å thick, with its lowest 50% of atoms held and Si outermost. In rev-vdW-DF2 it had the lowest surface energy of 18 endings of 9 low-index faces that aren't polar, each in its smallest cell, at chemical potentials midway between those of the film's equilibria with its two neighbouring solids. In rev-vdW-DF2's tests of this slab with Cl, CO and an adatom, a finer k-mesh than the energies' moved an energy of adsorption by up to 0.02 eV (2.5%), a wider cell (where the site was the same) by 0.009 eV (1.1%), and more held layers by 0.01 eV (1.2%), where the percentages are of those energies' mean size.", "method": "Plane-wave PAW DFT in our DFT code. rev-vdW-DF2 made the structures and vibrations, from starts that learned potentials proposed, and r²SCAN+rVV10, optB88-vdW and RPBE are single points on those structures. optB88-vdW is close kin to rev-vdW-DF2, so their agreement shows little. RPBE has no dispersion, so it binds large fragments too weakly, to the slab and to each other. A star marks what is adsorbed. Energies are electronic, with no zero-point energy unless they say so. PET-MAD ran with D3 dispersion. The slab is Ni36Si72, with its lowest 54 atoms held, in a cell of 1.15 nm² by 27.5 Å, with a dipole correction. Its k-mesh is 2×2 shifted for structures and 3×3 shifted for energies, which are extrapolated from a Gaussian smearing of 0.2 eV. Each energy had a search for lower electronic states. rev-vdW-DF2's also tested for a magnet, and the other methods have spin only where it found one. In a bond or a structure the slab's atoms are marked (s) and the layer's (l), and z is from the slab's highest atom under the layer alone. Atoms count as bonded within 1.22 times the sum of their covalent radii plus 0.1 Å, and hollows of different stacking aren't told apart. Wavenumbers are with the slab held still, so by the reduced mass the stretch of a bond to one of its atoms is too low, by up to about half where that atom is much the lighter. The layer is held still too, so the stretch of a heavy atom's bond to one of its light atoms can be several times too low. The layer's copies are spectators, and whatever the equation names is added to them. Every structure has that same count, which stay whole on the slab but are arranged anew, and its energy is taken against the layer alone, as its own search arranged it, which needn't be the lowest way. What is added can squeeze the spectators into the rest of a small cell, which can cost more than on a wide face at this coverage. Only a metal atom that is added, bare or in a complex, may bond to spectators, and not if one of its ligands is their like. Any other bond to one counts as another species, and so as another step. Whether such a layer would form, or last at a process's temperature, isn't tested here. Each reactant and product is at its lowest found, in a cell of its own with the whole layer.", "the_layer_alone_in_rev-vdW-DF2": {"copies_by_their_bonds": {"C to 1 Si": 6}}, "search": "The learned potential PET-MAD began 18 scans and 40 guesses with the bonds half made, tried tops in 112 further arrangements of the spectators, and refined the lowest. DFT tried 1 of its lowest paths, and a lower one may exist. Moves between sites, of the spectators too, are taken to be faster than the step.", "known_errors": ["Against 15 barriers of small molecules on Ru, Rh, Ir and NiAl, derived from measurements (three are those of functionals that match molecular beams, one of them RPBE), the mean absolute error was 0.41 eV (46% of the mean size) in rev-vdW-DF2, 0.50 (55%) in r²SCAN+rVV10, 0.35 (39%) in optB88-vdW and 0.16 (18%) in RPBE. On average rev-vdW-DF2 put the 7 from the gas 0.56 eV (77%) too low, the 5 splittings on the surface 0.29 eV (31%) too low and the 3 recombinations 0.28 eV (22%) too high. In rev-vdW-DF2, 29 differences between them of over 0.2 eV (0.87 on average) were 58% off, and 86% had the right sign. So rev-vdW-DF2 missed our pass mark (0.2 eV and 25%, with differences under 50% off and 85% right in sign). RPBE met it. Trends between faces are barely tested. No measured case had a halogen, a precursor or a large ligand, or was on Mo or a silicide.", "That check is of clean faces. Among spectators only two values were checked, water's binding among O on Ru and CO's barrier to burning among O on Rh (with 0.44 of a layer, against the measured 0.5), and the mean absolute error was 0.18 eV (20% of the mean size) in rev-vdW-DF2, 0.33 (37%) in r²SCAN+rVV10, 0.18 (21%) in optB88-vdW and 0.27 (30%) in RPBE. These are too few for a pass.", "A lower arrangement may exist. A fragment that is no step's reactant has seldom had such a start.", "Of 161 random states and tops on covered faces, a search twice as long from another seed found one lower by over 0.1 eV for 29 (18%), by 1.12 eV at most, and only a higher one for 25. It found one for 1 of the 2 that had none.", "In 14 random cases with no spin in the narrower cells, VASP's r²SCAN+rVV10 gave the saddles' heights over their two ends within 0.008 eV of this program's on average (1.0% of their mean size), and 0.04 eV at worst."], "outcome": "The top is a saddle that was converged on DFT's forces, with a negative curvature along its mode. DFT relaxations from its two sides gave the structures before and after it. Those could stop at 0.05 eV/Å, so either may be a shelf and no true minimum.", "top_above_the_reactants_eV": {"covered": {"rev-vdW-DF2": 1.04, "r²SCAN+rVV10": 1.2, "optB88-vdW": 1.05, "RPBE": 1.15, "range": "0.16 eV, 14% of their mean size (0.16 eV without RPBE)"}, "clean": {"rev-vdW-DF2": 0.99, "r²SCAN+rVV10": 1.12, "optB88-vdW": 1.01, "RPBE": 1.1}}, "top_above_the_products_eV": {"covered": {"rev-vdW-DF2": 1.24, "r²SCAN+rVV10": 1.33, "optB88-vdW": 1.3, "RPBE": 1.14, "range": "0.19 eV, 15% of their mean size (0.09 eV without RPBE)"}, "clean": {"rev-vdW-DF2": 1.47, "r²SCAN+rVV10": 1.59, "optB88-vdW": 1.53, "RPBE": 1.49}}, "reaction_energy_eV": {"covered": {"rev-vdW-DF2": -0.2, "r²SCAN+rVV10": -0.13, "optB88-vdW": -0.25, "RPBE": 0.01, "range": "0.26 eV, 176% of their mean size (0.12 eV without RPBE)", "signs": "too near zero to tell"}, "clean": {"rev-vdW-DF2": -0.48, "r²SCAN+rVV10": -0.48, "optB88-vdW": -0.52, "RPBE": -0.39}}, "rise_of_the_top_from_the_clean_face_eV": {"rev-vdW-DF2": 0.16, "r²SCAN+rVV10": 0.14, "optB88-vdW": 0.16, "RPBE": 0.44, "range": "0.30 eV, 133% of their mean size (0.02 eV without RPBE)", "signs": "agree"}, "rates": {"about": "By transition-state theory, at kT/h over the highest in free energy of the top and the two sides, with no tunnelling, diffusion or count of equivalent paths. Where two fragments meet, a constant is per site, and is to be multiplied by both coverages. The adsorbate's atoms vibrate harmonically on a rigid slab, with imaginary modes and those under 50 cm⁻¹ raised to that, which understates the entropy of what is loosely bound. They leave out the layer's own vibrations and the entropy of its arrangements.", "°C": [200, 300, 400], "forward": {"rev-vdW-DF2_zero_point_change_to_the_top_eV": -0.06, "rev-vdW-DF2_prefactor_over_the_top_at_300_°C_per_s": "4.2e+12", "log10_rate_constant_per_s": {"rev-vdW-DF2": [2.0, 3.9, 5.3], "r²SCAN+rVV10": [0.4, 2.5, 4.1], "optB88-vdW": [1.9, 3.8, 5.2], "RPBE": [0.9, 3.0, 4.5], "range": [1.6, 1.4, 1.2], "range_without_RPBE": [1.6, 1.4, 1.2]}}, "backward": {"rev-vdW-DF2_zero_point_change_to_the_top_eV": -0.05, "rev-vdW-DF2_prefactor_over_the_top_at_300_°C_per_s": "7.1e+12", "log10_rate_constant_per_s": {"rev-vdW-DF2": [0.1, 2.4, 4.0], "r²SCAN+rVV10": [-0.9, 1.6, 3.3], "optB88-vdW": [-0.5, 1.8, 3.5], "RPBE": [1.1, 3.2, 4.7], "range": [2.0, 1.6, 1.4], "range_without_RPBE": [1.0, 0.8, 0.7]}}}, "in_rev-vdW-DF2": {"apart": {"SiCH3*": "Si to 1 Ni and 2 Si", "CH3*": "C to 1 Si", "Si*": "Si to 1 Ni and 3 Si"}, "along_the_path": {"before": {"eV_against_the_top_on_the_structures_mesh": -1.04, "parting_C1–Si5_Å": 1.9, "bonded": "Si to 1 Ni and 2 Si"}, "top": {"eV_against_the_top_on_the_structures_mesh": 0.0, "parting_C1–Si5_Å": 2.26, "bonded": "C to 1 Si; Si to 1 Ni and 3 Si"}, "after": {"eV_against_the_top_on_the_structures_mesh": -0.66, "parting_C1–Si5_Å": 3.21, "bonded": "C to 1 Si; Si to 1 Ni and 2 Si"}}, "at_the_top": {"bonds_to_the_slab_Å": {"C1–Si(s)": [2.28], "Si5–Ni(s)": [2.36], "Si5–Si(s)": [2.52, 2.53, 2.79]}, "own_bonds_Å": {"C1–H2": 1.1, "C1–H3": 1.1, "C1–H4": 1.11, "C1–Si5": 2.26}, "bader_charge_e": -0.1, "bader_charges_e": {"C1": -0.55, "H2": 0.03, "H3": 0.04, "H4": 0.03, "Si5": 0.35}, "work_function_eV": {"the_layer_alone": 4.17, "with_it": 3.98}, "wavenumbers_cm-1": "289i 118 153 174 218 248 323 612 661 1177 1368 1377 2867 2964 3035", "to_the_nearest_spectators_Å": ["H2–H(l) 2.23", "H3–H(l) 2.32", "H4–H(l) 2.33"], "structure_Å": "C1 0.00 0.00 2.27; H2 0.63 -0.60 2.94; H3 -0.36 0.90 2.79; H4 -0.90 -0.63 2.11; Si5 1.83 1.04 1.44; Si(s) -0.24 -0.16 0.01; Ni(s) 1.62 0.91 -0.90; Si(s) 1.62 3.14 0.06; Si(s) 3.55 -0.20 0.07; H(l) 1.76 -2.39 2.23; H(l) -1.10 3.03 2.26; H(l) -3.21 -0.52 2.34"}}, "run_times": ["a search for a fragment's layers with the learned potential PET-MAD (180 atoms): 7,710 s on 16 vCPUs (AMD EPYC).", "anneals by molecular dynamics, and relaxations with a learned potential, and not DFT (132 atoms): 97 s on one shared H100.", "relaxations with a learned potential, and not DFT (132 atoms): 1 s on one shared H100.", "rev-vdW-DF2 relaxation of a slab in our DFT code, 3 runs (132 atoms): 87 to 113 s each on 16 vCPUs (AMD EPYC).", "rev-vdW-DF2 single point on a slab in our DFT code, with a search for lower electronic states, 3 runs (132 to 137 atoms): 97 to 458 s each on 16 vCPUs (AMD EPYC, Intel Xeon).", "a search for a fragment's poses with the learned potential PET-MAD (113 atoms): 285 s on 16 vCPUs (AMD EPYC).", "a search for a step's saddles with the learned potential PET-MAD, 2 runs (113 to 137 atoms): 1,276 to 2,857 s each on 16 vCPUs (AMD EPYC, Intel Xeon).", "a search for a fragment's poses among spectators with the learned potential PET-MAD (137 atoms): 406 s on 16 vCPUs (AMD EPYC).", "rev-vdW-DF2 search for a saddle and its ends in our DFT code, with the learned potential PET-MAD choosing the steps (137 atoms): 1,474 s on 16 vCPUs (Intel Xeon).", "r²SCAN+rVV10 single point on a slab in our DFT code, with a search for lower electronic states, 2 runs (132 to 137 atoms): 149 to 200 s each on 16 vCPUs (AMD EPYC).", "optB88-vdW single point on a slab in our DFT code, with a search for lower electronic states, 2 runs (132 to 137 atoms): 85 s each on 16 vCPUs (AMD EPYC).", "RPBE single point on a slab in our DFT code, with a search for lower electronic states, 2 runs (132 to 137 atoms): 60 to 65 s each on 16 vCPUs (AMD EPYC, Intel Xeon).", "rev-vdW-DF2 force constants of an adsorbate by finite differences in our DFT code (137 atoms): 542 s on 16 vCPUs (AMD EPYC)."]}